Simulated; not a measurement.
{"formula": "LaMg5", "space_group": "P6/mmm", "property": "orbital make-up of the electronic states", "method": {"name": "r²SCAN, with Löwdin's projections of the states", "program": "our DFT code", "known_error": "In our tests on 61 crystals, our DFT code and VASP agreed within 0.05 eV on a centre and 1 point on a share nine times in ten, but another choice of orbitals often changes a share by 10 to 60% of itself, and typically moves a centre by 0.1 eV, or by 0.3 for an early metal's d and 0.7 for a metal's p."}, "notes": ["Our DFT code projects the states on free atoms' orbitals, made orthogonal by Löwdin's method, and our own script averages over energy, so counts and shares are approximate.", "A shell's centre is the mean energy of the middle 80% of its filled states, over all its element's atoms, and its marks are the means around their 10% and 90% points. Its count includes its share of the bonds, so a formally empty shell has one too.", "Energies are from the Fermi level, and states are counted down to −12 eV, or −17 for La 5d. A shell may have gaps between its marks, so its centre is a mean and needn't be a level. Weight in a distant band can pull a mark far out, and the centre too.", "Densities of states are of both spins, and are converged to about 5%, except beside narrow peaks and in dips. Those at the Fermi level are averaged over about 0.1 eV, so beside a steep edge they take in its tail.", "The d shell of La is wide enough to take in part of the neighbours' states, so its weight in the filled states and at the Fermi level can be too high.", "The f shell of La is empty in the free atom, so its count is mixed in from other states, and its weight in the filled states and at the Fermi level depends much on the projection."], "caution": "Some of these results are doubtful; see the notes after them.", "values": {"filled_shells": {"La 5d": {"electrons_per_atom": 2.9, "centre_eV": -1.23, "lower_mark_eV": -3.4, "upper_mark_eV": -0.2}, "La 4f": {"electrons_per_atom": 0.1, "centre_eV": -0.8, "lower_mark_eV": -2.4, "upper_mark_eV": -0.1}}, "states_at_the_fermi_level_per_eV_per_atom": 0.52, "mean_states_per_eV_per_atom_in_ranges_from_the_fermi_level": {"−1.5 to 0 eV": 0.56, "−0.3 to 0 eV": 0.56, "0 to 0.3 eV": 0.51, "0 to 1.5 eV": 0.91}, "shares_at_the_fermi_level_percent": {"La 5d": 42, "La 4f": 3, "the rest": 55}, "states_at_the_fermi_level_per_eV_per_atom_of_its_element": {"La 5d": 1.31, "La 4f": 0.1}}, "structure": {"cell": {"a": 6.057, "c": 4.962}, "sites": [["La", "1a", 0, 0, 0], ["Mg", "2c", "1/3", "2/3", 0], ["Mg", "3g", 0.5, 0, 0.5]], "relaxed_in": "r²SCAN", "starting_structure": "a calculated one from the Alexandria database"}, "ground_state": {"method": "r²SCAN", "program": "our DFT code", "energy_above_hull_meV_per_atom": 35, "magnetic_order": "none"}, "notes_on_the_results": {"notes": ["Within 1.5 eV of the Fermi level the density of states, per eV and atom and averaged over about 0.1 eV, is highest (5.28) at the upper end of that range. Within 1.5 eV of the Fermi level it is lowest (0.43) at −1.05 eV.", "The rest of the states lies in shells that aren't named, such as most elements' outer s, or in no orbital, as between the atoms. At the Fermi level it is so large that the named shells are a poor description. Most metals' empty p shells aren't projected on, so their neighbours' counts and shares take in part of that weight."]}, "run_times": {"this_property": ["Our DFT code, r²SCAN single point with density of states (6 atoms, 7×7×7 k-mesh, 13×13×13 k-mesh for the density of states): 17 s on 4 vCPUs (AMD EPYC)."]}}